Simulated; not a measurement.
{"formula": "Th(SeO3)(SeO4)", "space_group": "P2_1/c", "property": "relaxed structure and formation energy", "method": {"name": "r²SCAN", "program": "our DFT code", "known_error": "On oxides and halides in our tests, it missed measured formation enthalpies by 0.07 eV per atom and volumes by 1% on average. Its competing phases and elements may have used any of our builds. Put on one zero, their energies agreed within 0.13 meV per atom in nine of ten, but about one magnetic run in fifty ended in another state."}, "notes": ["A learned potential took the relaxation's first steps, and DFT finished it. No distortion of lower symmetry was looked for, except any that an order of spins or orbitals brings, so the crystal may be unstable against one.", "The values with spin–orbit coupling rest on a further run, with no atom moved. All the others leave it out. In our tests on ThN and ThTe, the coupling raised the formation energy by 0.01 eV per atom in our DFT code, but by 0.06 and 0.03 in VASP.", "The hull is built from a list of measured and predicted phases of these elements, in the same method. Most of those were relaxed by a learned potential and then loosely by DFT, which in a few left the potential's cell as it was.", "In our tests the cohesive energies of Th to Cm missed by up to 1 eV per atom.", "A label such as Se1 counts that element's sites, in the structure's order.", "The formation energy is relative to fcc Th, trigonal Se and O₂ molecules.", "Our list of phases has no other structure of this formula, so none was compared.", "Thorium has no stable isotope, so this crystal is radioactive.", "The gap in r²SCAN is typically 20 to 30% too narrow, by our tests."], "structure": {"cell": {"a": 7.087, "b": 9.556, "c": 9.084, "beta": 103.36}, "sites": [["Th", "4e", 0.2083, 0.0399, 0.3655], ["Se", "4e", 0.1213, 0.6815, 0.5183], ["Se", "4e", 0.3283, 0.0949, 0.7483], ["O", "4e", 0.0449, 0.585, 0.3679], ["O", "4e", 0.0568, 0.2349, 0.9072], ["O", "4e", 0.1058, 0.0598, 0.6262], ["O", "4e", 0.252, 0.691, 0.9748], ["O", "4e", 0.269, 0.5885, 0.6483], ["O", "4e", 0.3367, 0.2286, 0.2554], ["O", "4e", 0.4495, 0.061, 0.6082]], "relaxed_in": "r²SCAN", "before_relaxation": {"source": "a calculated one from the Materials Project", "space_group": "P2_1/c", "cell": {"a": 7.06, "b": 9.568, "c": 9.078, "beta": 103.21}, "sites": [["Th", "4e", 0.209, 0.0396, 0.3659], ["Se", "4e", 0.121, 0.681, 0.5176], ["Se", "4e", 0.3284, 0.0957, 0.7492], ["O", "4e", 0.0459, 0.5845, 0.3662], ["O", "4e", 0.0592, 0.2338, 0.9074], ["O", "4e", 0.1053, 0.0608, 0.6258], ["O", "4e", 0.2528, 0.6908, 0.9748], ["O", "4e", 0.2698, 0.5876, 0.6479], ["O", "4e", 0.3379, 0.2276, 0.2544], ["O", "4e", 0.4503, 0.0602, 0.6085]]}}, "values": {"formation_energy_eV_per_atom": -1.812, "energy_above_hull_meV_per_atom": 0, "cohesive_energy_eV_per_atom": 4.9, "band_gap_eV": 4.78, "gap_is_direct": true, "least_direct_gap_eV": 4.78, "density_g_per_cm3": 5.57, "volume_Å3_per_atom": 14.96, "magnetic_order": "none", "formation_energy_with_spin_orbit_eV_per_atom": -1.811, "band_gap_with_spin_orbit_eV": 4.79, "least_direct_gap_with_spin_orbit_eV": 4.79, "dimensions_of_bonding": 3, "is_polar": false, "nearest_neighbours_Å": {"Se–O": 1.63, "Th–O": 2.35}, "neighbours": {"Th": "9 O at 2.35 to 2.64 Å", "Se1": "4 O (2 at 1.63 and 2 at 1.65 Å) [SeO₄ tetrahedron, angles 106 to 114°]", "Se2": "3 O (1 at 1.69, 1 at 1.72 and 1 at 1.74 Å) [SeO₃ trigonal pyramid]", "O1, O2, O4, O5 and O6": "1 Se at 1.63 to 1.69 Å and 1 Th at 2.35 to 2.48 Å", "O3 and O7": "1 Se at 1.72 to 1.74 Å and 2 Th at 2.44 to 2.64 Å"}, "lowest_mixture_of_other_formulas": [{"formula": "Th(SeO3)2", "space_group": "P2_1/c", "share_of_atoms": 0.9, "formation_energy_eV_per_atom": -1.972, "structure_is_from": "the Materials Project"}, {"formula": "O2", "space_group": "C2/m", "share_of_atoms": 0.1, "formation_energy_eV_per_atom": -0.028, "structure_is_from": "the Materials Project"}], "energy_above_that_mixture_meV_per_atom": -35}, "notes_on_the_results": {"notes": ["Through its 9 O, Th shares edges with 2 Th and 1 Se, and corners with 7 Se. Through its 4 O, Se1 shares corners with 4 Th. Through its 3 O, Se2 shares an edge with 1 Th, and corners with 3 Th.", "The relaxed crystal is itself among the listed phases, one from the Materials Project, and the Materials Project or the COD lists a sample in its space group.", "No moments survive from a start with parallel spins.", "The band gap is direct, at Γ. The valence bands are as high at a point near k = (0.2, 0, −0.2), to within 0.01 eV. Here k is in the reciprocal axes of the conventional cell."]}, "run_times": {"relaxation_and_ground_state": ["The learned potential PET-MAD, first guess at the structure, which DFT may not use (40 atoms): 10 s on 4 vCPUs (Intel Xeon).", "Our DFT code, r²SCAN single point, 3 runs (40 atoms): from 21 s (12 k-points) to 89 s (20 k-points, spin-polarised) on 4 vCPUs, summing to 2.7 min.", "Our DFT code, r²SCAN relaxation (40 atoms, 20 k-points, 6 steps): 73 s on 4 vCPUs (Intel Xeon Platinum 8375C).", "Our DFT code, r²SCAN single point with band energies (40 atoms, 20 k-points, bands at 68 k-points): 31 s on 16 vCPUs (AMD EPYC).", "Our DFT code, r²SCAN single point with band energies (40 atoms, 20 k-points, bands at 35 k-points): 47 s on 4 vCPUs (Intel Xeon 6975P-C).", "Our DFT code, r²SCAN+SOC single point with band energies (40 atoms, 12 k-points, bands at 13 k-points): 43 s on 16 vCPUs (AMD EPYC).", "Together these used 39 vCPU-minutes."]}}